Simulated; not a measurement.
{"formula": "Sr3CeNp2N6", "space_group": "C2/m", "property": "Mössbauer parameters", "of": {"nucleus": "237Np"}, "method": {"name": "r²SCAN", "program": "dft", "known_error": "In our tests its isomer shifts missed 6 measured ones by 6 mm/s on average, of a range of 92."}, "notes": ["The parameters are for atoms at rest. They are calculated with harder PAW data than usual. Velocities are for the γ ray of 59.54 keV. The coupling is eQVzz, for the ground level's tabulated quadrupole moment Q of +3886 mb (Stone, IAEA, INDC(NDS)-0833, 2021).", "The isomer shift is against NpAl₂, from the density at the nucleus by a straight line that is fitted to the measured shifts of 6 sites. So few sites, of which only one is in a metal, make the known error itself unsure. The one of Np(VI) was missed by 16 mm/s when it was left out of the fit. We haven't compared this nucleus's calculated couplings with measured ones.", "Spin–orbit coupling is left out, which can move the gradients at and beside Ce and Np. In our tests it moved some heavy elements' by next to nothing, and Bi's in Bi₂Se₃ by over half.", "The gradients are those of the magnetic state, whose order, uneven filling of the orbitals or slight distortion can give a site a gradient or an asymmetry that the structure's symmetry forbids.", "The remaining notes are on the crystal's structure and ground state.", "A partly filled 5f shell has several states in r²SCAN, and a calculation can end in one that is up to 0.1 eV per atom above the lowest, with another gap and another ranking of the magnetic orders.", "The ground state's moments on neptunium are the spins alone, without the orbital moments that spin–orbit coupling brings. The real moments on neptunium, and their order, may be quite different, or they may vanish.", "r²SCAN puts the filled 5f levels of neptunium too high and the empty ones too low, so the real gap may be much wider than r²SCAN's.", "The ground state's two gaps alone don't show whether spin–orbit coupling has inverted the bands.", "With spin–orbit coupling a gap in r²SCAN is usually too narrow, unless the bands are inverted, so it needn't be nearer the real one than the gap without.", "r²SCAN can choose the wrong magnetic order, or give one to a crystal that really has none."], "values": {"sites": {"Np": {"isomer_shift_mm_per_s": -11, "quadrupole_coupling_mm_per_s": null}}}, "structure": {"cell": {"a": 15.858, "b": 3.615, "c": 7.286, "beta": 103.98}, "sites": [["Sr", "2a", 0, 0, 0], ["Sr", "4i", 0.3333, 0, 0.6668], ["Ce", "2c", 0, 0, 0.5], ["Np", "4i", 0.3331, 0, 0.1664], ["N", "4i", 0.1584, 0, 0.6114], ["N", "4i", 0.1775, 0, 0.058], ["N", "4i", 0.488, 0, 0.2708]], "relaxed_in": "r²SCAN", "starting_structure": "a calculated one from the Alexandria database"}, "ground_state": {"method": "r²SCAN", "program": "dft", "energy_above_hull_meV_per_atom": 3, "magnetic_order": "antiferromagnetic"}, "notes_on_the_results": {"notes": ["At Np the calculation gives a quadrupole coupling eQVzz of +87.89 mm/s, from Vzz = +44.9 at 61° to its shortest bond (to N) and η = 0.02, with Vzz in 10²¹ V/m².", "No quadrupole coupling is given as a value, since the f shell may be partly filled, and this calculation can't be relied on for which of its orbitals are filled.", "No hyperfine field is given, since at Np it usually comes mostly from the 5f electrons' orbital moment, which needs spin–orbit coupling.", "The remaining notes are on the crystal's structure and ground state.", "Against the structure on which the magnetic orders were first compared, the lowest one's relaxation shifts atoms by up to 0.05 Å."]}, "run_times": {"this_property": ["r²SCAN single point with electric field gradients, with its SCF unconverged (24 atoms, 96 k-points, spin-polarised, 800 eV cutoff): 14 min on 16 vCPUs (Intel Xeon).", "r²SCAN single point with electric field gradients (24 atoms, 96 k-points, spin-polarised, 800 eV cutoff): 6.4 min on 16 vCPUs (Intel Xeon).", "Together these used 5.5 vCPU-hours."]}}